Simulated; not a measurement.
{"formula": "HfVSn", "space_group": "P4/nmm", "property": "plasma frequency and Fermi velocity", "method": {"name": "r²SCAN", "program": "The DFT code and BoltzTraP2 26.3.1", "known_error": "In our tests on 28 metals, its plasma frequencies missed the measured ones by 13% in the median and were mostly too high, most of all in the magnets Fe and FeSn, at 1.7 and 2.6 times the measured."}, "notes": ["BoltzTraP2 interpolated the bands from 225 irreducible k-points. The sums over the Fermi surface are at 300 K, without spin–orbit coupling. The plasma frequency is Drude's, unscreened. All electrons are taken to have one mean free path λ, which isn't calculated. Correlations that make electrons heavier are left out.", "These are the figures of the magnetic order that is given, and can change much with that order.", "The remaining notes are on the crystal's structure and ground state.", "r²SCAN's large moments on V made several metals' volumes over 5% too large in our tests."], "caution": "The crystal's structure or ground state is in some doubt; see the notes after the results.", "values": {"plasma_frequency_eV": 2.95, "rms_fermi_velocity_1e5_m_per_s": 3.7, "resistivity_times_mean_free_path_1e-16_ohm_m2": 22.1, "lowest_plasma_frequency_eV": 1.89, "highest_plasma_frequency_eV": 3.36, "resistivity_times_mean_free_path_along_best_axis_1e-16_ohm_m2": 17.2, "resistivity_times_mean_free_path_along_worst_axis_1e-16_ohm_m2": 50.5}, "structure": {"origin_choice": 2, "cell": {"a": 3.899, "c": 7.695}, "sites": [["Hf", "2c", 0.25, 0.25, 0.3677], ["V", "2a", 0.75, 0.25, 0], ["Sn", "2c", 0.25, 0.25, 0.7464]], "relaxed_in": "r²SCAN", "starting_structure": "a calculated one from the Alexandria database"}, "ground_state": {"method": "r²SCAN", "program": "dft", "energy_above_hull_meV_per_atom": 78, "magnetic_order": "antiferromagnetic"}, "notes_on_the_results": {"notes": ["The plasma frequency is 3.36 eV in the ab plane and 1.89 along c, with a root mean square of 2.95. On their own k-mesh, these sums have 0.48 states per eV and atom at the Fermi level.", "The resistivity times λ is 17.2 × 10⁻¹⁶ Ω m² in the ab plane and 50.5 along c, with a harmonic mean of 22.1.", "The remaining notes are on the crystal's structure and ground state.", "Only some starts reach its moments, and DFT often gives such a metal moments that the real one lacks, so this one's may not be real."]}, "run_times": {"this_property": ["r²SCAN single point with band energies, 5 runs (12 atoms, 392 k-points, spin-polarised): from 39 s (bands at 44 k-points) to 2.1 min (bands at 320 k-points) on 16 vCPUs (Intel Xeon), summing to 7.0 min.", "BoltzTraP2, band interpolation and Boltzmann transport, 3 runs (12 atoms): from 4 s (20 bands, 44 irreducible k-points) to 5 s (16 bands, 225 irreducible k-points) on 4 vCPUs (AMD EPYC), summing to 13 s.", "Together these used 1.9 vCPU-hours."]}}